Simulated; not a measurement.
{"formula": "Na2SnGeSe4", "space_group": "Pmn2_1", "property": "Mössbauer parameters", "of": {"nucleus": "119Sn"}, "method": {"name": "r²SCAN+rVV10", "program": "dft", "known_error": "In our tests its isomer shifts missed 27 measured ones by 0.12 mm/s on average, and its splittings were typically a quarter off, and too large for tin(II)."}, "notes": ["The parameters are for atoms at rest. Velocities are for the γ ray of 23.87 keV. The splitting has the sign of eQVzz, for the excited level's tabulated quadrupole moment Q of −132 mb (Stone, IAEA, INDC(NDS)-0833, 2021).", "The isomer shift is against CaSnO₃ or SnO₂, from the density at the nucleus by a straight line that is fitted to the measured shifts of 27 sites. How well it ranks similar crystals hasn't been tested.", "Spin–orbit coupling is left out, which can move the gradients at and beside Sn. In our tests it moved some heavy elements' by next to nothing, and Bi's in Bi₂Se₃ by over half.", "The remaining notes are on the crystal's structure and ground state.", "The gap in r²SCAN+rVV10 is typically 20 to 30% too narrow, by our tests."], "values": {"sites": {"Sn": {"isomer_shift_mm_per_s": 3.19, "quadrupole_splitting_mm_per_s": 1.5, "Vzz_1e21_V_per_m2": -17.5, "asymmetry": 0.43, "Vzz_axis": "at 24° to its shortest bond (to Se)"}}}, "structure": {"cell": {"a": 9.882, "b": 7.423, "c": 6.151}, "sites": [["Na", "4b", 0.2401, 0.1801, 0], ["Sn", "2a", 0, 0.7309, 0.0229], ["Ge", "2a", 0, 0.3561, 0.5677], ["Se", "2a", 0, 0.3817, 0.9545], ["Se", "2a", 0, 0.6641, 0.4585], ["Se", "4b", 0.2023, 0.2038, 0.4799]], "relaxed_in": "r²SCAN+rVV10", "starting_structure": "a calculated one from the Alexandria database"}, "ground_state": {"method": "r²SCAN+rVV10", "program": "dft", "energy_above_hull_meV_per_atom": 56, "magnetic_order": "none"}, "notes_on_the_results": {"notes": ["By Löwdin's projections, Sn's valence shell holds 1.76 s and 1.86 p electrons, of which the p orbital along the axis of Vzz holds 0.74 electrons, and the two across it 0.56 each on average. These counts move charge from anions to cations, so they compare only between sites with like neighbours, and to about 0.03 electron. In our tests an imbalance of under 0.2 electron followed the gradient poorly. In a few test crystals an s electron was worth about +3.6 mm/s of shift, and a p electron −0.4."]}, "run_times": {"this_property": ["r²SCAN+rVV10 single point with electric field gradients (16 atoms, 90 k-points): 20 s on 16 vCPUs (Intel Xeon).", "r²SCAN+rVV10 single point (16 atoms, 90 k-points): 25 s on 16 vCPUs (Intel Xeon).", "Together these used 12 vCPU-minutes."]}}